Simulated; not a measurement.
{"formula": "Ca6SnO8", "space_group": "Fm-3m", "property": "vacancy", "of": {"defect": "O vacancy", "site": ["O", "24e", 0.2208, 0, 0], "charge": 0}, "method": {"name": "r²SCAN supercell, relaxed in a fixed cell", "program": "dft", "known_error": "In 25 pure metals the vacancy's energy was 0.3 eV from the measured one on average and up to 1.1 eV off, and O's in twelve oxides 0.8 eV and up to 1.9; no alloy or metallic compound was checked, and of magnetic compounds only two oxides, whose O vacancies were 0.3 and 0.9 eV too high."}, "notes": ["It is in a supercell of 90 atoms that repeats every 11.7 Å.", "In the compound the chemical potential of O is at most its element's, and wherever it is lower, the vacancy costs less by as much.", "Only the neutral defect was calculated, though in a crystal with a gap a charged one may cost less.", "An element's sites are numbered in the order in which the structure lists them.", "The values leave out spin–orbit coupling.", "The remaining notes are on the crystal's structure and ground state.", "The gap in r²SCAN is typically 20 to 30% too narrow, by our tests."], "values": {"formation_energy_with_its_atom_put_in_its_element_eV": 5.31, "the_same_with_no_atom_moved_eV": 5.89, "element_as": "O₂ molecules", "change_of_net_moment_muB": 0.0}, "structure": {"cell": {"a": 9.521}, "sites": [["Ca", "24d", 0, 0.25, 0.25], ["Sn", "4a", 0, 0, 0], ["O", "8c", 0.25, 0.25, 0.25], ["O", "24e", 0.2208, 0, 0]], "relaxed_in": "r²SCAN", "starting_structure": "a calculated one, made by putting other elements into a structure from the Materials Project or the Crystallography Open Database and relaxing it with the learned potential PET-OMat"}, "ground_state": {"method": "r²SCAN", "program": "dft", "energy_above_hull_meV_per_atom": 14, "magnetic_order": "none"}, "notes_on_the_results": {"notes": ["Of the sites that DFT relaxed, the cheapest is O2.", "Relaxing moves the nearest atoms: 1 Sn by 0.20 Å inwards; 4 Ca by 0.13 Å outwards.", "The crystal's gap in r²SCAN is 3.89 eV, and the vacancy leaves 2.0 electrons in it, about 1.9 eV above the valence band.", "A learned potential (PET-OMat) gave DFT its first guess, and found no other low minimum by pushing the atoms around this vacancy. A further site was relaxed only with that potential, which puts O1 higher, though it can misrank them."]}, "run_times": {"this_property": ["The learned potential PET-OMat, relaxations of a supercell with a vacancy (89 atoms, 2 defect positions): 38 s on 16 vCPUs (AMD EPYC).", "r²SCAN relaxation in a fixed cell, 2 runs (5 k-points): 23 s (90 atoms, 5 steps) and 27 s (89 atoms, 6 steps) on 16 vCPUs (AMD EPYC).", "r²SCAN single point, 4 runs (89 atoms): from 23 s (5 k-points) to 42 s (18 k-points) on 16 vCPUs (AMD EPYC), summing to 2.3 min.", "r²SCAN single point, 2 runs (15 atoms): 8 s (30 k-points) and 13 s (108 k-points) on 4 vCPUs (AMD EPYC).", "Together these used 62 vCPU-minutes.", "Its runs, timed or not, include those on the perfect crystal, but not any shared ones behind its element's energy."]}}